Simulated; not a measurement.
{"formula": "Ca2Ge7O16", "space_group": "P-4b2", "property": "point defect", "of": {"defect": "O vacancy", "site": ["O", "8i", 0.001, 0.3833, 0.2519]}, "method": {"name": "DD-RSH-CAM supercell at one k-point, with the atoms relaxed from where r²SCAN left them after a search in PBEsol, and corrected for its size, with r²SCAN's changes of energy in a larger supercell of 200 atoms", "program": "VASP 6.6.1, with our DFT code for the band gap and the permittivities, and pydefect 0.10.1 for the correction", "known_error": "Seven anion vacancies' levels were 0.2 eV from measured ones on average; those tests had no larger supercell and no relaxation in the hybrid."}, "notes": ["An element's sites are numbered in the order in which the structure lists them.", "In our tests on nine oxides of Zn, Cd or main-group metals, DD-RSH-CAM's gap was always wider than the measured one, by 0.7 eV on average. So this gap may be too wide, and levels may lie nearer one edge or both than is given.", "The remaining notes are on the crystal's structure and ground state.", "The gap in r²SCAN is typically 20 to 30% too narrow, by our tests."], "caution": "Some of these results are doubtful; see the notes after them.", "values": {"host_band_gap_eV": 7.34, "stable_charges": [2, 0], "further_charges_may_be_stable": true, "transition_levels": [{"charges": "+2/0", "above_valence_band_eV": 4.54, "below_conduction_band_eV": 2.8}]}, "structure": {"cell": {"a": 11.372, "c": 4.651}, "sites": [["Ca", "4g", 0.1648, 0.6648, 0], ["Ge", "2d", 0, 0.5, 0.5], ["Ge", "4g", 0.3664, 0.8664, 0], ["Ge", "8i", 0.0666, 0.1875, 0.4904], ["O", "8i", 0.001, 0.3833, 0.2519], ["O", "8i", 0.0279, 0.2806, 0.7759], ["O", "8i", 0.0678, 0.8598, 0.3387], ["O", "8i", 0.1698, 0.2343, 0.2311]], "relaxed_in": "r²SCAN", "starting_structure": "a measured one from the Crystallography Open Database"}, "ground_state": {"method": "r²SCAN", "program": "our DFT code", "energy_above_hull_meV_per_atom": 2, "magnetic_order": "none"}, "notes_on_the_results": {"notes": ["Charges from +2 to 0 were calculated, in a supercell of 100 atoms whose images lie 9.3 Å apart. There, at one mean-value k-point, away from Γ, VASP relaxed 28 defect structures with PBEsol, and then, with r²SCAN, the best at each charge that the defect held. A relaxation stops, often at its first step in the second functional, once it is predicted to gain under 4 meV more in the first or 8 meV in the second, and that gain is counted. One that runs out of steps may have up to 50 meV left. The size correction (after Kumagai and Oba) uses a static permittivity of 9.4 to 9.6 by axis. Each of three sites of O had its own search through the charges. The numbers here are for the site O1, on which the defect costs least in r²SCAN, to within 0.1 eV, in mid-gap. Of the four sites that O has, only three were calculated.", "VASP then relaxed the perfect cell and three of the defect's structures in DD-RSH-CAM, on the same lattice. The perfect cell's atoms moved by up to 0.11 Å, which gained 1.53 eV, and the defect's structures were given the same moves beforehand. The valence-band top is the perfect cell's highest level, moved by r²SCAN's step from its k-point to the true top. The gap of 7.34 eV is DD-RSH-CAM's by our DFT code on r²SCAN's structure, plus the 0.24 eV by which relaxing widened it at the cell's k-point. DD-RSH-CAM's share of exact exchange falls from 100% at short range to 30% at long range, which is the inverse of the crystal's electronic permittivity, and is half way between at 0.3 Å.", "With r²SCAN, VASP also relaxed the states that are stable or nearly so in a larger supercell, of 200 atoms whose images lie 14.7 Å apart, and corrected them likewise. That changed their energies by +0.06 eV at +2, +0.01 eV at +1 and +0.03 eV at 0. DD-RSH-CAM wasn't run in that cell, and its energies at those charges are given the same changes.", "As the Fermi level rises through the gap, the defect's charge goes from +2 to 0. (+2/0) lies 4.54 eV above the valence-band top and 2.80 eV below the conduction-band bottom. It takes more than one electron at once (negative U), and there the charge +1 lies 0.41 eV higher.", "Counting from the valence-band top, the study from r²SCAN's energies, in HSE06's gap of 5.1 eV, has (+2/0) at 2.79 eV. That puts (+2/0) 2.27 eV below HSE06's conduction-band bottom.", "At a charge of +2, its 2 nearest Ge (at first 1.74 to 1.90 Å away) move by 0.4 to 0.7 Å outwards. At a charge of 0, its 2 nearest Ge (at first 1.74 to 1.90 Å away) move by up to 0.2 Å outwards and 0.3 Å inwards.", "The defect's own relaxation in DD-RSH-CAM gained 0.17 eV at +2, 0.12 eV at +1 and 0.12 eV at 0.", "The following capture's numbers are only for information, and aren't settled, since one of its two states isn't counted as stable. At a charge of 0 the defect can capture a hole from the valence-band top, which frees 4.13 eV. The atoms then move, by 4.4 amu^½ Å in mass-weighted distance, and give 1.61 eV to phonons, so the emission peaks at 2.52 eV. Of that relaxation, 0.36 eV is the correction for the cell's size, mostly for the ions' polarisation beyond it. The motion and its forces are only those within the cell. By the forces that set off that motion, the phonons' mean energy is 59 meV, and so the Huang–Rhys factor is 27. That makes the band 0.73 eV wide at half its height in the cold, and 0.80 eV at 300 K. The two states' parabolas cross 0.99 eV up, which is the classical barrier to capture without light. Any error in DD-RSH-CAM's gap passes into these energies. This capture is at the level (+1/0), 4.13 eV above the valence-band top and 3.21 eV below the conduction-band bottom. That isn't among the levels above, since the state at a charge of +1 misses being stable by 0.41 eV where it comes nearest. In that state, with one unpaired electron and 65% of the atoms' spin on one Ge and one O, its 2 nearest Ge (at first 1.74 to 1.90 Å away) move by up to 0.3 Å outwards.", "No run was made at a negative charge, since the search stops where PBEsol shows no level of the defect's own for more electrons, so such a state isn't ruled out.", "The levels on the other sites are only for information, and are from r²SCAN's energies in the first supercell, counted from HSE06's valence-band top. On O3 it costs 0.27 eV more in mid-gap, and has (+2/0) at 2.58 eV; (0/−1) at 4.53 eV; (−1/−2) at 4.68 eV. On O2 it costs 0.53 eV more in mid-gap, and has (+2/0) at 2.52 eV. Another site is within 0.1 eV of the cheapest somewhere in the gap, and its acceptor level may differ from the reported site's by over 0.25 eV, so the real crystal may have both sites' levels."]}, "run_times": {"this_property": ["Our DFT code, r²SCAN DFPT permittivity and Born charges with their ground state (50 atoms, 16 k-points, further k-points of its own for the field's response): 66 s on 16 vCPUs (AMD EPYC).", "Our DFT code, RPA@r²SCAN dielectric matrix at one q-point with its ground state (50 atoms, 2 k-points, 2,510 empty bands, 100 eV screening cutoff): 2.2 min on 16 vCPUs (AMD EPYC).", "Our DFT code, DD-RSH-CAM single point (50 atoms, 8 k-points): 2.6 min on 16 vCPUs (AMD EPYC).", "Our DFT code, DD-RSH-CAM's screened stand-in single point with band energies (50 atoms, 8 k-points, bands at 3 k-points): 3.9 min on 16 vCPUs (AMD EPYC).", "Our DFT code, r²SCAN single point (50 atoms, 16 k-points): 20 s on 4 vCPUs (AMD EPYC).", "Our DFT code, HSE06 single point with band energies (50 atoms, 8 k-points, bands at 3 k-points): 2.9 min on 16 vCPUs (AMD EPYC).", "Our DFT code, r²SCAN single point with band energies (50 atoms, 32 k-points, bands at 4 k-points): 15 s on 16 vCPUs (AMD EPYC).", "Our DFT code, r²SCAN DFPT Γ-point phonons, permittivity and Born charges with their ground state (50 atoms, 16 k-points, further k-points of its own for the field's response): 3.5 min on 16 vCPUs (AMD EPYC).", "pydefect, finite-size charge corrections, 32 runs: 2 to 4 s each on 4 vCPUs, summing to 99 s.", "Its runs, timed or not, include those on the perfect crystal, and the semilocal search for the defect's structures."]}}